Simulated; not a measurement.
{"formula": "Cs2Na2PuS4", "space_group": "C2/m", "property": "band gap", "method": {"name": "HSE06, without phonons or spin–orbit coupling", "program": "dft", "known_error": "We have no test on such magnets, and in our tests on four magnetic dioxides of actinides HSE06 missed the measured gap by 0.3 eV on average."}, "notes": ["Whether the gap is direct is judged in the zone of the magnetic cell, which is twice as large as the crystal's primitive cell and folds its bands.", "Spin–orbit coupling, which is left out, splits a partly filled f shell, and may change this gap markedly.", "The remaining notes are on the crystal's structure and ground state.", "A partly filled 5f shell has several states in r²SCAN, and a calculation can end in one that is up to 0.1 eV per atom above the lowest, with another gap and another ranking of the magnetic orders.", "r²SCAN puts the filled 5f levels of plutonium too high and the empty ones too low, so the real gap may be much wider than r²SCAN's.", "r²SCAN+rVV10 can choose the wrong magnetic order, or give one to a crystal that really has none."], "caution": "The crystal's structure or ground state is in some doubt; see the notes after the results.", "structure": {"cell": {"a": 15.885, "b": 4.287, "c": 7.988, "beta": 110.06}, "sites": [["Cs", "4i", 0.1363, 0, 0.5582], ["Na", "4i", 0.321, 0, 0.0289], ["Pu", "2a", 0, 0, 0], ["S", "4i", 0.1809, 0, 0.1632], ["S", "4i", 0.4933, 0, 0.2184]], "relaxed_in": "r²SCAN+rVV10", "starting_structure": "a calculated one from the Alexandria database"}, "values": {"band_gap_eV": 1.89, "gap_type": "indirect", "least_direct_gap_eV": 1.94, "band_gap_with_spin_orbit_eV": null}, "ground_state": {"method": "r²SCAN+rVV10", "program": "dft", "energy_above_hull_meV_per_atom": 35, "band_gap_eV": 0.97, "band_gap_with_spin_orbit_eV": 0.85, "magnetic_order": "antiferromagnetic"}, "notes_on_the_results": {"notes": ["HSE06 with spin–orbit coupling isn't set up here for magnets. The change that the coupling makes in r²SCAN+rVV10 would leave a gap of 1.77 eV, but what it does to this partly filled shell there needn't hold in HSE06.", "The remaining notes are on the crystal's structure and ground state.", "The ground state's moments on plutonium are the spins alone, without the orbital moments that spin–orbit coupling brings. The real moments on plutonium, and their order, may be quite different, or they may vanish."]}, "run_times": {"this_property": ["HSE06 single point with band energies, 2 runs (18 atoms, 18 k-points, bands at 6 k-points, spin-polarised): 12 to 15 min each on 32 vCPUs (Intel Xeon).", "PBEsol+U single point, 2 runs (18 atoms, 8 k-points, spin-polarised): 43 to 72 s each on 4 vCPUs (Intel Xeon).", "PBEsol+U single point (18 atoms, 8 k-points, spin-polarised): 42 s on 16 vCPUs (Intel Xeon).", "PBEsol+U search for the lowest filling of the orbitals (18 atoms, 8 k-points, spin-polarised, light settings): 10 min on 4 vCPUs (Intel Xeon).", "Together these used 16 vCPU-hours."]}}